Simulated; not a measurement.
{"formula": "ZrAu4In", "space_group": "Cmmm", "property": "Mössbauer parameters", "of": {"nucleus": "197Au"}, "method": {"name": "r²SCAN", "program": "dft", "known_error": "Those of linear gold(I) were 11 to 38% too small, and those of square-planar gold(III) up to 1.9 mm/s off, most of all where the measured one is near zero."}, "notes": ["Spin–orbit coupling is left out, which can move the gradients at and beside Au and In. In our tests it moved some heavy elements' by next to nothing, and Bi's in Bi₂Se₃ by over half.", "Where the asymmetry is near 1, the signs and Vzz's axis say little.", "The line was fitted to shifts from −1.47 to +2.45 mm/s, so one outside that range may be further off."], "structure": {"cell": {"a": 5.023, "b": 8.871, "c": 5.024}, "sites": [["Zr", "2a", 0, 0, 0], ["Au", "4i", 0, 0.3313, 0], ["Au", "4j", 0, 0.1652, 0.5], ["In", "2c", 0.5, 0, 0.5]], "relaxed_in": "r²SCAN", "starting_structure": "a calculated one from the Alexandria database"}, "values": {"sites": {"Au1": {"isomer_shift_mm_per_s": null, "quadrupole_splitting_mm_per_s": -1.26, "Vzz_1e21_V_per_m2": -10.5, "asymmetry": 0.91, "Vzz_axis": "along b (along its bonds to Au and Zr)"}, "Au2": {"isomer_shift_mm_per_s": null, "quadrupole_splitting_mm_per_s": -0.6, "Vzz_1e21_V_per_m2": -5.61, "asymmetry": 0.12, "Vzz_axis": "along b (along its bonds to Au and In)"}}}, "ground_state": {"method": "r²SCAN", "program": "dft", "energy_above_hull_meV_per_atom": 11, "magnetic_order": "none"}, "notes_on_the_results": {"notes": ["The parameters are for atoms at rest. Velocities are for the γ ray of 77.3 keV. The splitting has the sign of eQVzz, for the ground level's tabulated quadrupole moment Q of +547 mb (Stone, IAEA, INDC(NDS)-0833, 2021). A site's number counts its element's sites in the structure's order.", "At Au1 the isomer shift comes out as +3.03 mm/s.", "At Au2 the isomer shift comes out as +2.43 mm/s.", "By Löwdin's projections in the DFT code, Au1's d orbitals hold 9.61 electrons, and dxy + dx²−y² − (dxz + dyz)/2 − dz² is +0.04, with z along the axis of Vzz; Au2's d orbitals hold 9.65 electrons, and dxy + dx²−y² − (dxz + dyz)/2 − dz² is +0.02, with z along the axis of Vzz. These counts move charge from anions to cations, so they compare only between sites with like neighbours, and to about 0.03 electron. A positive imbalance makes Vzz more positive, but uneven p orbitals, which aren't counted, often outweigh it.", "The isomer shift is against a source in Pt, from the density at the nucleus by a straight line that is fitted to the measured shifts of 12 sites. It misses those by nearly a fifth of their range, so the shift isn't given as a value."]}, "run_times": {"this_property": ["r²SCAN single point with electric field gradients (6 atoms, 3,584 k-points): 1.8 min on 4 vCPUs (Intel Xeon).", "r²SCAN single point with electric field gradients on a coarser k-mesh as a check (6 atoms, 1,944 k-points): 25 s on 4 vCPUs (Intel Xeon).", "r²SCAN single point (6 atoms, 800 k-points): 15 s on 4 vCPUs (AMD EPYC).", "Together these used 9.7 vCPU-minutes."]}}